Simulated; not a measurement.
{"formula": "Eu2ZnGe2OS6", "space_group": "P-42_1m", "property": "formation and cohesive energy", "units": {"formation energy": "eV per atom", "cohesive energy": "eV per atom"}, "notes": ["These energies are for 0 K, without zero-point motion, and without spin–orbit coupling unless their method names it.", "The starting structure is a measured one from the Crystallography Open Database, with 24 atoms in the primitive cell.", "Each ground state has the lowest of a few collinear magnetic orders, which needn't be the real crystal's.", "A method without structure_from relaxed the crystal itself. Its time sums all of its runs on this crystal, with any search of magnetic orders. A method with structure_from starts from that ground state, whose runs its time leaves out, and so does one with relaxed_again_from, which then relaxes the crystal by its own method. Runs on elements and free atoms, which many crystals share, are mostly left out too. Machines differ, so like runs' times can differ severalfold. K-points are counted before symmetry."], "notes_on_several_methods": [{"methods": ["LDA", "BLYP", "PBE", "PBEsol", "revPBE", "RPBE", "BEEF-vdW", "optB86b-vdW", "optB88-vdW", "PBE+D3", "rev-vdW-DF2", "revPBE+D3", "rVV10", "vdW-DF-cx", "vdW-DF2", "vdW-DF3-opt2", "r²SCAN in VASP 6.6.1"], "note": "The ground state's runs didn't search the filling of the open d or f shell, so a state of lower energy, perhaps with a gap, may have been missed."}], "calculated": {"the local density approximation": [{"method": "LDA", "program": "our DFT code", "notes": ["Its PAW files were made for PBE, and in tests two programs' LDA formation energies typically differed by 0.01 eV per atom, and by 0.02 in oxides."], "values": {"formation energy": -1.325}, "magnetic_order": "antiferromagnetic, undecided", "vCPU_hours": 3.4, "longest_run": "Our DFT code, LDA single point with band energies (48 atoms, 96 k-points, bands at 47 k-points, spin-polarised): 3.0 min on 16 vCPUs (AMD EPYC)"}], "GGAs": [{"method": "BLYP", "program": "our DFT code", "values": {"formation energy": -1.27}, "magnetic_order": "antiferromagnetic, undecided", "vCPU_hours": 3.7, "longest_run": "Our DFT code, BLYP single point with band energies (48 atoms, 72 k-points, bands at 70 k-points, spin-polarised): 3.7 min on 16 vCPUs (AMD EPYC)"}, {"method": "PBE", "program": "VASP 6.6.1", "values": {"formation energy": -1.231}, "magnetic_order": "antiferromagnetic, undecided"}, {"method": "PBE", "program": "our DFT code", "values": {"formation energy": -1.239}, "magnetic_order": "antiferromagnetic, undecided", "vCPU_hours": 3.3, "longest_run": "Our DFT code, PBE single point with band energies (48 atoms, 100 k-points, bands at 43 k-points, spin-polarised): 2.9 min on 16 vCPUs (AMD EPYC)"}, {"method": "PBEsol", "program": "our DFT code", "values": {"formation energy": -1.272}, "magnetic_order": "antiferromagnetic, undecided", "vCPU_hours": 3.3, "longest_run": "Our DFT code, PBEsol single point with band energies (48 atoms, 100 k-points, bands at 47 k-points, spin-polarised): 3.0 min on 16 vCPUs (AMD EPYC)"}, {"method": "PBEsol", "program": "VASP 6.6.1", "values": {"formation energy": -1.265}, "magnetic_order": "antiferromagnetic, undecided"}, {"method": "revPBE", "program": "our DFT code", "values": {"formation energy": -1.176}, "magnetic_order": "antiferromagnetic, undecided", "vCPU_hours": 3.6, "longest_run": "Our DFT code, revPBE single point with band energies (24 atoms, 160 k-points, bands at 94 k-points, spin-polarised): 2.9 min on 16 vCPUs (Intel Xeon)"}, {"method": "RPBE", "program": "our DFT code", "values": {"formation energy": -1.173}, "magnetic_order": "antiferromagnetic, undecided", "vCPU_hours": 4.5, "longest_run": "Our DFT code, RPBE single point with band energies (24 atoms, 160 k-points, bands at 94 k-points, spin-polarised): 6.7 min on 16 vCPUs (Intel Xeon)"}], "GGAs with dispersion forces": [{"method": "BEEF-vdW", "program": "VASP 6.6.1", "values": {"formation energy": -1.273}, "magnetic_order": "antiferromagnetic, undecided"}, {"method": "optB86b-vdW", "program": "VASP 6.6.1", "values": {"formation energy": -1.312}, "magnetic_order": "antiferromagnetic, undecided"}, {"method": "optB88-vdW", "program": "VASP 6.6.1", "values": {"formation energy": -1.342}, "magnetic_order": "antiferromagnetic, undecided"}, {"method": "PBE+D3", "program": "our DFT code", "values": {"formation energy": -1.29}, "magnetic_order": "antiferromagnetic, undecided", "vCPU_hours": 3.8, "longest_run": "Our DFT code, PBE+D3 single point with band energies (48 atoms, 100 k-points, bands at 43 k-points, spin-polarised): 3.9 min on 16 vCPUs (Intel Xeon)"}, {"method": "rev-vdW-DF2", "program": "VASP 6.6.1", "values": {"formation energy": -1.305}, "magnetic_order": "antiferromagnetic, undecided"}, {"method": "revPBE+D3", "program": "our DFT code", "values": {"formation energy": -1.292}, "magnetic_order": "antiferromagnetic, undecided", "vCPU_hours": 4.2, "longest_run": "Our DFT code, revPBE+D3 single point with band energies (48 atoms, 100 k-points, bands at 47 k-points, spin-polarised): 4.9 min on 16 vCPUs (Intel Xeon)"}, {"method": "rVV10", "program": "VASP 6.6.1", "values": {"formation energy": -1.297}, "magnetic_order": "antiferromagnetic"}, {"method": "vdW-DF-cx", "program": "VASP 6.6.1", "values": {"formation energy": -1.299}, "magnetic_order": "antiferromagnetic, undecided"}, {"method": "vdW-DF2", "program": "VASP 6.6.1", "values": {"formation energy": -1.344}, "magnetic_order": "antiferromagnetic, undecided"}, {"method": "vdW-DF3-opt2", "program": "VASP 6.6.1", "values": {"formation energy": -1.311}, "magnetic_order": "antiferromagnetic, undecided"}], "meta-GGAs": [{"method": "LAK", "program": "VASP 6.6.1", "values": {"formation energy": -1.437}, "magnetic_order": "ferromagnetic, undecided"}, {"method": "r²SCAN", "program": "our DFT code", "values": {"formation energy": -1.423, "cohesive energy": 4.27}, "magnetic_order": "ferromagnetic, undecided", "vCPU_hours": 3.3, "longest_run": "Our DFT code, r²SCAN single point (24 atoms, 36 k-points, spin-polarised, light settings): 92 s on 4 vCPUs (Intel Xeon)"}, {"method": "r²SCAN", "program": "VASP 6.6.1", "values": {"formation energy": -1.419, "cohesive energy": 4.26}, "magnetic_order": "ferromagnetic, undecided"}, {"method": "r²SCAN+D3", "program": "our DFT code", "values": {"formation energy": -1.441}, "magnetic_order": "ferromagnetic, undecided", "vCPU_hours": 2.9, "longest_run": "Our DFT code, r²SCAN+D3 single point (48 atoms, 36 k-points, spin-polarised): 1.9 min on 16 vCPUs (Intel Xeon)"}, {"method": "r²SCAN+D4", "program": "our DFT code", "values": {"formation energy": -1.441}, "magnetic_order": "ferromagnetic, undecided", "vCPU_hours": 2.8, "longest_run": "Our DFT code, r²SCAN+D4 single point with band energies (24 atoms, 72 k-points, bands at 34 k-points, spin-polarised): 1.7 min on 16 vCPUs (Intel Xeon)"}, {"method": "r²SCAN+rVV10", "program": "our DFT code", "values": {"formation energy": -1.438, "cohesive energy": 4.43}, "magnetic_order": "ferromagnetic, undecided", "vCPU_hours": 2.7, "longest_run": "Our DFT code, r²SCAN+rVV10 single point (24 atoms, 16 k-points, spin-polarised): 75 s on 4 vCPUs (Intel Xeon)"}], "hybrid functionals": [{"method": "B3LYP", "program": "our DFT code", "values": {"formation energy": -1.41}, "magnetic_order": "ferromagnetic, undecided", "vCPU_hours": 13, "longest_run": "Our DFT code, B3LYP single point (48 atoms, 4 k-points, spin-polarised): 4.8 min on 32 vCPUs (AMD EPYC)", "notes_on_the_results": {"notes": ["Its formation energy is from distorted bcc Eu (space group Cmme, antiferromagnetic in the lowest state that our search found in B3LYP), hcp Zn (space group P6_3/mmc), Ge (space group Fd-3m), O₂ molecules and orthorhombic S₈ (space group Fddd)."]}}, {"method": "HSE06", "program": "our DFT code", "values": {"formation energy": -1.372}, "magnetic_order": "ferromagnetic, undecided", "vCPU_hours": 18, "longest_run": "Our DFT code, HSE06 single point (48 atoms, 4 k-points, spin-polarised): 13 min on 32 vCPUs (Intel Xeon)", "notes_on_the_results": {"notes": ["Its formation energy is from distorted bcc Eu (space group Cmme, antiferromagnetic in the lowest state that our search found in HSE06), hcp Zn (space group P6_3/mmc), Ge (space group Fd-3m), O₂ molecules and orthorhombic S₈ (space group Fddd)."]}}, {"method": "HSE06+D3", "program": "our DFT code", "values": {"formation energy": -1.433}, "magnetic_order": "ferromagnetic, undecided", "vCPU_hours": 20, "longest_run": "Our DFT code, HSE06+D3 single point (48 atoms, 4 k-points, spin-polarised): 6.7 min on 32 vCPUs (AMD EPYC)", "notes_on_the_results": {"notes": ["Its formation energy is from distorted bcc Eu (space group Cmme, antiferromagnetic in the lowest state that our search found in HSE06+D3), hcp Zn (space group P6_3/mmc), Ge (space group Fd-3m), O₂ molecules and orthorhombic S₈ (space group Fddd)."]}}, {"method": "HSEsol", "program": "our DFT code", "values": {"formation energy": -1.401}, "magnetic_order": "ferromagnetic, undecided", "vCPU_hours": 44, "longest_run": "Our DFT code, HSEsol relaxation (48 atoms, 4 k-points, spin-polarised, 8 steps): 36 min on 32 vCPUs (AMD EPYC)", "notes_on_the_results": {"notes": ["Its formation energy is from distorted bcc Eu (space group Cmme, antiferromagnetic in the lowest state that our search found in HSEsol), hcp Zn (space group P6_3/mmc), Ge (space group Fd-3m), O₂ molecules and orthorhombic S₈ (space group Fddd)."]}}, {"method": "PBE0", "program": "our DFT code", "values": {"formation energy": -1.383}, "magnetic_order": "ferromagnetic, undecided", "vCPU_hours": 16, "longest_run": "Our DFT code, PBE0 single point (24 atoms, 8 k-points, spin-polarised): 8.7 min on 16 vCPUs (AMD EPYC)", "notes_on_the_results": {"notes": ["Its formation energy is from distorted bcc Eu (space group Cmme, antiferromagnetic in the lowest state that our search found in PBE0), hcp Zn (space group P6_3/mmc), Ge (space group Fd-3m), O₂ molecules and orthorhombic S₈ (space group Fddd)."]}}, {"method": "r²SCAN0", "program": "our DFT code", "values": {"formation energy": -1.496}, "magnetic_order": "ferromagnetic, undecided", "vCPU_hours": 25, "longest_run": "Our DFT code, r²SCAN0 single point (48 atoms, 4 k-points, spin-polarised): 19 min on 32 vCPUs (Intel Xeon)", "notes_on_the_results": {"notes": ["Its formation energy is from distorted bcc Eu (space group Cmme, antiferromagnetic in the lowest state that our search found in r²SCAN0), hcp Zn (space group P6_3/mmc), Ge (space group Fd-3m), O₂ molecules and orthorhombic S₈ (space group Fddd)."]}}, {"method": "r²SCANh", "program": "our DFT code", "values": {"formation energy": -1.455}, "magnetic_order": "ferromagnetic, undecided", "vCPU_hours": 13, "longest_run": "Our DFT code, r²SCANh single point (24 atoms, 8 k-points, spin-polarised): 6.4 min on 16 vCPUs (AMD EPYC)", "notes_on_the_results": {"notes": ["Its formation energy is from distorted bcc Eu (space group Cmme, antiferromagnetic in the lowest state that our search found in r²SCANh), hcp Zn (space group P6_3/mmc), Ge (space group Fd-3m), O₂ molecules and orthorhombic S₈ (space group Fddd)."]}}]}, "without_a_value": [{"methods": ["SCAN in VASP"], "why": "Our set-up doesn't run it."}, {"methods": ["AM05 in VASP"], "why": "It ran, and gave no value of this that we count. Its report says: Elemental O couldn't be calculated in AM05, so there is no formation energy."}, {"methods": ["r²SCAN in ABINIT"], "why": "It ran, and gave no value of this that we count."}, {"methods": ["revTPSS in VASP"], "why": "Our set-up doesn't run it."}, {"methods": ["MS2 in VASP"], "why": "Our set-up doesn't run it."}, {"methods": ["r²SCAN-L in VASP"], "why": "Our set-up doesn't run it."}, {"methods": ["OFR2 in VASP"], "why": "Our set-up doesn't run it."}]}